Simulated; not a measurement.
{"material": "amorphous Ge₃₁S₃₆Se₃₃", "nominal_atomic_percent": {"Ge": 31.0, "S": 36.0, "Se": 33.0}, "how_its_cells_were_made": "A learned potential (a NEP) cooled 6 melts of about 100 atoms (starting temperature 1200 K) at 0.7 K/ps, under 0.3 GPa, and another, PET-MAD, annealed them. VASP, in r²SCAN+rVV10 without spin, then relaxed each glass's atoms and volume at 0 K. The melts were cooled under a load, which was chosen to bring six trial glasses near their measured densities. So fast a quench leaves more disorder than a real glass has, and the composition may really crystallise or unmix.", "cell": "Number 3 of 6. One cell's values scatter about the glass's.", "atoms_in_the_cell": {"Ge": 31, "S": 36, "Se": 33}, "structure": {"method": "A learned potential's quench, last relaxed in r²SCAN+rVV10 by our DFT code.", "cubic_cell_side_angstrom": 14.664, "positions_angstrom": {"Ge": [[4.33, 5.58, 12.26], [9.52, 3.0, 6.09], [1.12, 9.51, 7.64], [11.99, 12.35, 9.91], [10.7, 9.62, 5.13], [4.06, 6.78, 6.11], [0.4, 12.48, 11.96], [13.5, 3.13, 0.88], [13.31, 0.16, 11.56], [13.13, 14.06, 0.08], [2.92, 8.04, 14.58], [9.63, 9.29, 14.58], [4.91, 0.28, 0.8], [9.5, 9.98, 10.69], [7.97, 10.64, 7.52], [6.13, 7.96, 14.21], [0.31, 6.3, 1.65], [5.34, 14.11, 4.24], [3.2, 3.74, 6.19], [12.08, 8.34, 1.95], [0.38, 3.86, 4.24], [2.64, 11.24, 9.5], [3.5, 2.25, 12.68], [5.36, 12.69, 7.36], [6.8, 5.19, 6.29], [11.34, 2.14, 13.11], [7.65, 1.41, 0.58], [12.42, 9.21, 8.32], [11.66, 11.67, 2.29], [3.72, 3.13, 9.56], [8.13, 0.46, 4.1]], "S": [[13.29, 10.16, 2.26], [3.94, 13.88, 2.51], [7.29, 13.06, 3.96], [4.61, 6.95, 0.88], [12.89, 2.47, 11.6], [6.22, 1.45, 4.71], [14.38, 8.42, 9.0], [13.35, 11.21, 11.23], [4.84, 4.86, 4.92], [1.64, 3.29, 11.92], [14.6, 12.46, 14.19], [4.32, 3.98, 13.82], [9.08, 8.99, 6.52], [8.62, 9.18, 12.61], [12.04, 11.35, 7.89], [3.67, 10.15, 0.06], [11.02, 3.67, 7.61], [11.38, 3.43, 0.29], [13.32, 3.0, 3.14], [11.46, 8.02, 14.51], [3.93, 13.49, 5.85], [3.09, 9.18, 8.63], [12.23, 14.46, 9.49], [1.9, 2.37, 5.03], [9.35, 2.46, 12.13], [4.35, 5.21, 10.04], [13.09, 6.57, 2.81], [6.0, 10.75, 6.49], [5.75, 2.21, 1.47], [12.7, 13.62, 2.25], [9.18, 4.02, 4.12], [0.92, 14.34, 10.93], [1.06, 8.31, 1.11], [5.22, 9.88, 13.4], [4.35, 2.43, 7.53], [9.98, 12.11, 10.9]], "Se": [[1.84, 5.35, 3.18], [2.54, 7.17, 12.43], [6.02, 7.1, 7.41], [7.61, 3.4, 7.51], [10.11, 8.35, 3.23], [8.04, 3.2, 13.73], [4.88, 1.58, 10.89], [2.22, 10.96, 11.8], [7.22, 14.04, 8.0], [12.51, 8.4, 6.08], [3.08, 0.32, 13.97], [12.96, 2.82, 7.06], [10.8, 11.89, 4.51], [7.38, 9.79, 9.63], [3.36, 8.69, 4.91], [1.07, 8.65, 5.39], [9.36, 1.15, 2.21], [9.06, 12.72, 7.36], [6.49, 6.57, 12.33], [1.41, 2.75, 9.8], [7.85, 8.25, 1.14], [8.46, 5.99, 4.85], [4.49, 12.67, 9.54], [10.0, 11.56, 0.57], [0.11, 4.86, 14.49], [6.84, 13.99, 14.45], [9.92, 0.73, 5.67], [14.01, 4.76, 6.21], [11.05, 8.31, 10.03], [0.93, 11.85, 7.98], [14.64, 1.23, 0.13], [2.24, 5.68, 7.13], [11.01, 14.51, 13.75]]}}, "density": {"method": "The volume that VASP's r²SCAN+rVV10 gave after the learned potential's quench.", "known_error": "It was about 4% under the measured density in 32 chalcogenide glasses and films.", "g_per_cm3": 3.17}, "thermal_conductivity": {"method": "Calculated by the harmonic theory of Allen and Feldman, in r²SCAN+rVV10 without spin, by our plane-wave PAW DFT code. That relaxed the cell's atoms again at its volume, to 0.003 eV/Å, and found its force constants by perturbation theory, at 300 eV and Γ. They were interpolated to 4×4×4 wavevectors, with the long-ranged forces of the Born charges. A mode's diffusivity sums its couplings to the others by the heat flux, and we gave that sum's delta function a Gaussian's standard deviation of 0.53 meV, which is four spacings of the lower half of the modes. The modes have Bose–Einstein statistics, and the structure is frozen at every temperature. Anharmonicity, the long free paths of sound waves, any electrons' heat and a film's interfaces are left out.", "known_error": "It usually reads low, and it failed its check on changes. For about 35 chalcogenide glasses and films at room temperature, it gave a median of about 0.75 of the measured value, and 0.6 to 1.15 for eight in ten. Most bulk selenides read about 0.7, as did Ge₂Sb₂Te₅, the best-measured film, while one laboratory's films and two Te-rich glasses mostly read high. It followed the changes among bulk Ge–Ga–Se glasses, but among like tellurides it did worse than assuming none. Other temperatures are unchecked, and many such glasses soften or crystallise below 600 K.", "at_300_k_w_per_m_k": 0.15, "along_x_y_and_z_at_300_k_w_per_m_k": [0.176, 0.114, 0.16], "by_temperature_w_per_m_k": {"100 K": 0.128, "150 K": 0.139, "200 K": 0.145, "250 K": 0.148, "300 K": 0.15, "400 K": 0.152, "500 K": 0.153, "600 K": 0.153}}, "dielectric_response": {"method": "Perturbation theory in r²SCAN+rVV10 by our DFT code, on one shifted k-point, with the ions' part from the harmonic modes at Γ. One soft mode can dominate that part in a cell.", "known_error": "These weren't checked against measurements, and defect levels in a quenched cell's gap can inflate them. In 99 chalcogenide cells the electronic constant was a median 6% above that of a method in VASP, and the static one 9%.", "electronic_dielectric_constant": 4.8, "static_dielectric_constant": 6.58, "mean_born_charges_e": {"Ge": 2.43, "S": -1.3, "Se": -0.87}}, "run_times": ["r²SCAN+rVV10 relaxation, perturbation theory with a field and Allen–Feldman sums in our DFT code (100 atoms): 774 s on 16 vCPUs (AMD EPYC)."]}